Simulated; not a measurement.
{"formula": "La4TeSeS2", "space_group": "P2/m", "property": "orbital make-up of the electronic states", "method": {"name": "r²SCAN+rVV10, with Löwdin's projections of the states", "program": "our DFT code", "known_error": "In our tests on 61 crystals, our DFT code and VASP agreed within 0.05 eV on a centre and 1 point on a share nine times in ten, but another choice of orbitals often changes a share by 10 to 60% of itself, and typically moves a centre by 0.1 eV, or by 0.3 for an early metal's d and 0.7 for a metal's p."}, "notes": ["Our DFT code projects the states on free atoms' orbitals, made orthogonal by Löwdin's method, and our own script averages over energy, so counts and shares are approximate.", "A shell's centre is the mean energy of the middle 80% of its filled states, over all its element's atoms, and its marks are the means around their 10% and 90% points. Its count includes its share of the bonds, so a formally empty shell has one too.", "Energies are from the Fermi level, and states are counted down to −12 eV, or −17 for La 5d, Te 5s, Te 5p, Se 4p and S 3p. A shell may have gaps between its marks, so its centre is a mean and needn't be a level. Weight in a distant band can pull a mark far out, and the centre too.", "Densities of states are of both spins, and are converged to about 5%, except beside narrow peaks and in dips. Those at the Fermi level are averaged over about 0.1 eV, so beside a steep edge they take in its tail.", "The rest of the states lies in shells that aren't named, such as most elements' outer s, or in no orbital, as between the atoms. Most metals' empty p shells aren't projected on, so their neighbours' counts and shares take in part of that weight.", "The d shell of La is wide enough to take in part of the neighbours' states, so its weight in the filled states and at the Fermi level can be too high.", "The f shell of La is empty in the free atom, so its count is mixed in from other states, and its weight in the filled states and at the Fermi level depends much on the projection.", "These states are calculated without spin–orbit coupling, which would split Se 4p and Te 5p."], "values": {"filled_shells": {"La 5d": {"electrons_per_atom": 2.1, "centre_eV": null, "lower_mark_eV": null, "upper_mark_eV": -0.4}, "La 4f": {"electrons_per_atom": 0.2, "centre_eV": -2.34, "lower_mark_eV": -4.9, "upper_mark_eV": -0.2}, "Te 5s": {"electrons_per_atom": 1.5, "centre_eV": -12.12, "lower_mark_eV": -12.2, "upper_mark_eV": -12.0}, "Te 5p": {"electrons_per_atom": 4.4, "centre_eV": -3.8, "lower_mark_eV": -5.0, "upper_mark_eV": -3.2}, "Se 4p": {"electrons_per_atom": 4.5, "centre_eV": -4.13, "lower_mark_eV": -5.1, "upper_mark_eV": -3.5}, "S 3p": {"electrons_per_atom": 4.4, "centre_eV": -4.77, "lower_mark_eV": -5.4, "upper_mark_eV": -3.8}}, "states_at_the_fermi_level_per_eV_per_atom": 0.37, "mean_states_per_eV_per_atom_in_ranges_from_the_fermi_level": {"−1.5 to 0 eV": 0.32, "−0.3 to 0 eV": 0.4, "0 to 0.3 eV": 0.45, "0 to 1.5 eV": 1.13}, "shares_at_the_fermi_level_percent": {"La 5d": 73, "La 4f": 16, "S 3p": 2, "Te 5p": 2, "Se 4p": 1, "the rest": 6}, "states_at_the_fermi_level_per_eV_per_atom_of_its_element": {"La 5d": 0.54, "La 4f": 0.12, "Te 5s": 0.002, "Te 5p": 0.054, "Se 4p": 0.044, "S 3p": 0.031}}, "structure": {"cell": {"a": 7.414, "b": 4.263, "c": 7.512, "beta": 109.06}, "sites": [["La", "2m", 0.2513, 0, 0.7241], ["La", "2n", 0.2705, 0.5, 0.2831], ["Te", "1a", 0, 0, 0], ["Se", "1e", 0.5, 0.5, 0], ["S", "1f", 0, 0.5, 0.5], ["S", "1g", 0.5, 0, 0.5]], "relaxed_in": "r²SCAN+rVV10", "starting_structure": "a calculated one from the Alexandria database"}, "ground_state": {"method": "r²SCAN+rVV10", "program": "our DFT code", "energy_above_hull_meV_per_atom": 14, "magnetic_order": "none"}, "notes_on_the_results": {"notes": ["Part of La 5d lies far down, among the s bands, which pull its lower mark down to −9.1 eV, and can pull its centre too, which comes out at −3.22 eV, so neither is given as a value.", "Within 1.5 eV of the Fermi level the density of states, per eV and atom and averaged over about 0.1 eV, is highest (4.12) at the upper end of that range. Within 1.5 eV of the Fermi level it is lowest (0.10) at the lower end of that range."]}, "run_times": {"this_property": ["Our DFT code, r²SCAN+rVV10 single point with density of states (8 atoms, 200 k-points, 1,600-point k-mesh for the density of states): 52 s on 16 vCPUs (AMD EPYC)."]}}